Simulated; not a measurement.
{"step": "MoO2Cl2* + Si(CH3)3* → MoO2Cl* + SiCl(CH3)3*", "face": "Mo(110)", "about": "Part of a network of reactions for the thermal atomic layer deposition of Mo on itself. The slab was cut from the crystal at rev-vdW-DF2's lattice (a = 3.149 Å), and is 6.7 Å thick, with its lowest 50% of atoms held. In rev-vdW-DF2's tests of this slab with Cl, CO and an adatom, a finer k-mesh than the energies' moved an energy of adsorption by up to 0.03 eV (1.5%), a wider cell (where the site was the same) by 0.02 eV (0.8%), and more held layers by 0.02 eV (0.9%), where the percentages are of those energies' mean size. ", "method": "Plane-wave PAW DFT in our DFT code. rev-vdW-DF2 made the structures and vibrations, from starts that learned potentials proposed, and r²SCAN+rVV10, optB88-vdW and RPBE are single points on those structures. optB88-vdW is close kin to rev-vdW-DF2, so their agreement shows little, and RPBE has no dispersion, so it binds large fragments too weakly. A star marks what is adsorbed. Each fragment is alone in its cell on a clean face, where a film that grows is crowded and rough. Energies are electronic, with no zero-point energy unless they say so. The slab is Mo64, with its lowest 32 atoms held, in a cell of 1.12 nm² by 25 Å, with a dipole correction. Its k-mesh is 2×2 shifted for structures and 3×3 for energies, which are extrapolated from a Gaussian smearing of 0.2 eV. Each energy had a search for lower electronic states. rev-vdW-DF2's also tested for a magnet, and the other methods have spin only where it found one. Wavenumbers are with the slab held still, so by the reduced mass the stretch of a bond to one of its atoms is too low, by up to about half where that atom is much the lighter. Reactants and products are each at their lowest found, and apart, from runs that aren't among those timed here. For a metal complex that any cycle doses, a whole silane, H2, O2, O3 and N2O, that is only among the forms in which it lands from the gas. Atoms count as bonded within 1.22 times the sum of their covalent radii plus 0.1 Å, and hollows of different stacking aren't told apart.", "search": "The learned potential PET-MAD began 18 scans and 40 guesses with the bonds half made, and refined the lowest, which it also tried at 24 other places. Another learned potential climbed from 32 copies of the lowest tops. DFT tried 1 of the lowest paths, and a lower one may exist. Moves between sites and conformers are taken to be faster than the step. One calculator jumped between all these structures, which is the likely cause of any warning on its trajectory's energy.", "known_errors": ["Against 15 barriers of small molecules on Ru, Rh, Ir and NiAl, derived from measurements (three are those of functionals that match molecular beams, one of them RPBE), the mean absolute error was 0.41 eV (46% of the mean size) in rev-vdW-DF2, 0.50 (55%) in r²SCAN+rVV10, 0.35 (39%) in optB88-vdW and 0.16 (18%) in RPBE. On average rev-vdW-DF2 put the 7 from the gas 0.56 eV (77%) too low, the 5 splittings on the surface 0.29 eV (31%) too low and the 3 recombinations 0.28 eV (22%) too high. In rev-vdW-DF2, 29 differences between them of over 0.2 eV (0.87 on average) were 58% off, and 86% had the right sign. So rev-vdW-DF2 missed our pass mark (0.2 eV and 25%, with differences under 50% off and 85% right in sign). RPBE met it. Trends between faces are barely tested. No measured case had a halogen, a precursor or a large ligand, or was on Mo or a silicide.", "In all 26 whole reactions that were checked against tabulated enthalpies (of metal halides, carbonyls and RuO₄), all four methods put the way from the gaseous precursor to the film too far uphill, by a mean 1.6 to 1.9 eV a molecule (47% to 57% of the mean size). Their spread doesn't show this error, and how it's shared among the steps is unknown.", "A random 162 steps were searched again on PET-MAD alone, about three times as hard and from another seed. In rev-vdW-DF2 its top was over 0.1 eV lower (about 14% of a typical barrier) in 24, and that much higher in 11. Only 10 of the lower ones were converged saddles that lead to the products, and those were at most 0.5 eV lower.", "As a test of the program alone, VASP made r²SCAN+rVV10 single points on the same structures for 1099 steps of smaller fragments without spin. Its barriers differed from our DFT code's by a mean 0.004 eV (0.6% of their mean size), and by at most 0.03."], "outcome": "The top is a saddle that was converged on DFT's forces, with a negative curvature along its mode. DFT relaxations from its two sides gave the structures before and after it. Those could stop at 0.05 eV/Å, so either may be a shelf and no true minimum.", "top_above_the_reactants_eV": {"rev-vdW-DF2": 2.3, "r²SCAN+rVV10": 2.55, "optB88-vdW": 2.11, "RPBE": 1.8, "range": "0.75 eV, 34% of their mean size (0.44 eV without RPBE)"}, "reaction_energy_eV": {"rev-vdW-DF2": 1.25, "r²SCAN+rVV10": 1.39, "optB88-vdW": 1.05, "RPBE": 0.55, "range": "0.84 eV, 79% of their mean size (0.34 eV without RPBE)", "signs": "agree"}, "rates": {"about": "By transition-state theory, at kT/h over the highest in free energy of the top and the two sides, with no tunnelling, diffusion or count of equivalent paths. Where two fragments meet, a constant is per site, and is to be multiplied by both coverages. The adsorbate's atoms vibrate harmonically on a rigid slab, with imaginary modes and those under 50 cm⁻¹ raised to that, which understates the entropy of what is loosely bound.", "°C": [200, 300, 400], "forward": {"rev-vdW-DF2_zero_point_change_to_the_top_eV": 0.02, "rev-vdW-DF2_prefactor_over_the_top_at_300_°C_per_s": "2.6e+14", "log10_rate_constant_per_s": {"rev-vdW-DF2": [-10.3, -5.9, -2.8], "r²SCAN+rVV10": [-13.0, -8.1, -4.7], "optB88-vdW": [-8.3, -4.3, -1.5], "RPBE": [-5.0, -1.5, 0.9], "range": [8.0, 6.6, 5.6], "range_without_RPBE": [4.7, 3.8, 3.2]}}, "backward": {"rev-vdW-DF2_zero_point_change_to_the_top_eV": -0.02, "rev-vdW-DF2_prefactor_over_the_top_at_300_°C_per_s": "5.9e+12", "log10_rate_constant_per_s": {"rev-vdW-DF2": [1.8, 3.8, 5.1], "r²SCAN+rVV10": [0.6, 2.8, 4.3], "optB88-vdW": [1.6, 3.6, 5.0], "RPBE": [-0.4, 2.0, 3.6], "range": [2.2, 1.8, 1.5], "range_without_RPBE": [1.2, 1.0, 0.8]}}}, "in_rev-vdW-DF2": {"apart": {"MoO2Cl2*": "Mo to 4 Mo; Cl to 3 Mo; Cl to 2 Mo; O to 3 Mo; O to 2 Mo", "Si(CH3)3*": "C to 1 Mo (×2); H to 1 Mo (×2); Si to 3 Mo", "MoO2Cl*": "Mo to 4 Mo; Cl to 1 Mo; O to 3 Mo (×2)", "SiCl(CH3)3*": "Cl to 1 Mo"}, "along_the_path": {"before": {"eV_against_the_top_on_the_structures_mesh": -2.06, "parting_Mo1–Cl2_Å": 2.55, "forming_Cl2–Si10_Å": 4.96, "bonded": "Mo to 4 Mo; Cl to 3 Mo; O to 3 Mo (×2); C to 1 Mo (×2); H to 1 Mo (×2); Si to 3 Mo"}, "top": {"eV_against_the_top_on_the_structures_mesh": 0.0, "parting_Mo1–Cl2_Å": 2.64, "forming_Cl2–Si10_Å": 2.57, "bonded": "Mo to 4 Mo; Cl to 3 Mo; O to 3 Mo (×2)"}, "after": {"eV_against_the_top_on_the_structures_mesh": -1.01, "parting_Mo1–Cl2_Å": 5.02, "forming_Cl2–Si10_Å": 2.21, "bonded": "Mo to 4 Mo; Cl to 2 Mo; Cl to 1 Mo; O to 3 Mo (×2)"}}, "at_the_top": {"bonds_to_the_slab_Å": {"Mo1–Mo(s)": [2.5, 2.59, 2.85, 2.94], "Cl2–Mo(s)": [2.6, 2.74, 2.94], "O4–Mo(s)": [2.14, 2.14, 2.15], "O5–Mo(s)": [2.11, 2.15, 2.16]}, "own_bonds_Å": {"Mo1–Cl2": 2.64, "Mo1–Cl3": 2.33, "Mo1–O4": 2.15, "Mo1–O5": 2.12, "Cl2–Si10": 2.57, "C6–Si10": 1.86, "Si10–C11": 1.87, "Si10–C15": 1.87}, "bader_charge_e": -2.03, "bader_charges_e": {"Mo1": 0.99, "Cl2": -0.68, "Cl3": -0.58, "O4": -1.11, "O5": -1.13, "C6": -0.76, "Si10": 2.46, "C11": -0.77, "C15": -0.73}, "work_function_eV": {"clean": 4.84, "with_it": 4.11}, "d_band_centre_of_the_bonded_atoms_when_clean_eV": -0.21, "largest_move_of_a_slab_atom_Å": 0.2, "wavenumbers_cm-1": "170i 23 43 45 51 58 78 86 124 134 136 145 168 173 185 192 198 211 218 246 305 313 338 365 377 429 438 588 659 671 682 729 749 801 842 855 1219 1234 1246 1369 1381 1389 1395 1397 1411 2883 2916 2933 2959 2991 3006 3015 3019 3037", "structure_Å": "Mo1 0.00 0.00 1.93; Cl2 0.66 -2.54 2.23; Cl3 1.33 0.35 3.82; O4 -0.27 2.07 1.42; O5 -2.00 -0.46 1.39; C6 -1.64 -4.46 3.83; H7 -1.92 -4.82 4.83; H8 -2.17 -5.06 3.08; H9 -1.97 -3.42 3.74; Si10 0.21 -4.62 3.66; C11 0.84 -6.37 3.50; H12 1.91 -6.41 3.21; H13 0.74 -6.84 4.49; H14 0.26 -6.96 2.77; C15 1.17 -3.76 5.02; H16 2.24 -3.70 4.77; H17 0.80 -2.74 5.21; H18 1.07 -4.35 5.94; Mo(s) 1.88 -1.33 0.10; Mo(s) 1.08 1.18 0.01; Mo(s) -0.82 -1.43 -0.06; Mo(s) -1.82 1.30 0.16; Mo(s) 0.09 -3.91 0.09; Mo(s) 0.03 3.74 0.11; Mo(s) -3.54 -1.26 0.11"}}, "notes": ["SiCl(CH3)3* is taken as it lands from the gas, with no full bond from its Si to the slab. A form with one may be much lower, and may be the one in which it lands on another face."], "run_times": ["a search for a fragment's poses with the learned potential PET-MAD (69 atoms): 303 s on 16 vCPUs (AMD EPYC).", "a search for a step's saddles with the learned potential PET-MAD (82 atoms): 1,985 s on 16 vCPUs (AMD EPYC).", "rev-vdW-DF2 search for a saddle and its ends in our DFT code, with the learned potential PET-MAD choosing the steps (82 atoms): 1,079 s on 16 vCPUs (AMD EPYC).", "rev-vdW-DF2 relaxation of a slab in our DFT code (64 atoms): 29 s on 16 vCPUs (AMD EPYC).", "rev-vdW-DF2 single point on a slab in our DFT code, with a search for lower electronic states, 3 runs (64 to 82 atoms): 20 to 364 s each on 16 vCPUs (AMD EPYC).", "r²SCAN+rVV10 single point on a slab in our DFT code, with a search for lower electronic states, 2 runs (64 to 82 atoms): 166 to 313 s each on 16 vCPUs (AMD EPYC).", "optB88-vdW single point on a slab in our DFT code, with a search for lower electronic states, 2 runs (64 to 82 atoms): 41 to 121 s each on 16 vCPUs (AMD EPYC).", "RPBE single point on a slab in our DFT code, with a search for lower electronic states, 2 runs (64 to 82 atoms): 45 to 50 s each on 16 vCPUs (AMD EPYC).", "searches for saddles and their ends with a learned potential, and not DFT (82 atoms): 14 s on one shared H100.", "rev-vdW-DF2 force constants of an adsorbate by finite differences in our DFT code, 3 runs (82 atoms): 1,060 to 2,556 s each on 16 vCPUs (Intel Xeon)."]}